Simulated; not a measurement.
{"material": "amorphous Ta₇₆Si₂₄ oxide", "nominal_atomic_percent": {"O": 70.41, "Si": 7.1, "Ta": 22.49}, "how_its_cells_were_made": "The learned potential PET-MAD-S 1.6 cooled 6 melts of about 98 atoms (starting temperature 4100 to 4300 K) at 90 to 95 K/ps, with its pressure corrected to DFT's, to 45% of their starting temperature, and then to 300 K in a few ps. VASP, in r²SCAN+rVV10 without spin, then relaxed each glass's atoms and volume at 0 K. Springs kept the hot anions from pairing. So fast a quench leaves more disorder than a real glass has, and the composition may really crystallise or unmix.", "cell": "Number 3 of 6. One cell's values scatter about the glass's.", "atoms_in_the_cell": {"O": 69, "Si": 7, "Ta": 22}, "structure": {"method": "A learned potential's quench, last relaxed in r²SCAN+rVV10 by our DFT code.", "cubic_cell_side_angstrom": 11.461, "positions_angstrom": {"O": [[3.31, 3.88, 4.59], [5.02, 5.62, 5.19], [3.71, 11.26, 11.36], [5.51, 0.83, 9.88], [9.73, 2.69, 5.04], [9.0, 4.14, 9.08], [3.47, 2.74, 10.83], [8.11, 3.57, 2.65], [1.69, 9.79, 8.52], [0.76, 0.74, 1.04], [6.2, 10.73, 0.57], [4.73, 6.29, 0.32], [3.19, 7.91, 10.39], [10.35, 0.31, 9.63], [8.38, 8.26, 0.75], [8.17, 4.25, 0.08], [2.69, 10.53, 2.16], [1.32, 7.43, 8.21], [5.37, 10.69, 6.55], [8.11, 11.16, 7.95], [10.49, 7.29, 1.94], [5.01, 10.5, 3.54], [3.83, 5.01, 9.6], [3.32, 8.63, 6.78], [10.67, 2.32, 7.65], [1.83, 1.98, 6.5], [10.82, 4.76, 1.48], [5.17, 3.81, 1.14], [5.81, 8.27, 10.41], [1.54, 9.79, 11.21], [8.54, 8.45, 8.81], [7.99, 10.06, 2.54], [0.84, 8.93, 5.97], [7.21, 1.73, 5.98], [5.37, 8.29, 5.38], [7.41, 1.7, 0.7], [6.39, 4.54, 9.52], [0.48, 4.08, 5.63], [10.03, 9.67, 6.99], [0.66, 10.26, 3.56], [7.13, 4.19, 5.55], [7.99, 6.42, 10.21], [7.88, 10.58, 5.11], [11.22, 0.25, 5.86], [3.53, 0.91, 8.13], [4.48, 8.79, 1.15], [1.27, 5.71, 3.25], [10.08, 1.88, 2.07], [4.95, 1.16, 1.91], [8.07, 1.65, 9.58], [4.43, 1.93, 5.89], [1.51, 8.07, 2.06], [10.55, 10.28, 1.2], [8.15, 10.29, 10.36], [7.54, 1.16, 3.41], [0.6, 6.98, 11.11], [4.92, 3.97, 7.39], [2.2, 5.14, 0.77], [9.93, 8.82, 4.03], [5.86, 2.99, 3.81], [2.6, 6.27, 5.98], [2.98, 11.22, 5.7], [10.95, 9.35, 9.91], [5.22, 6.49, 7.94], [10.38, 2.73, 11.03], [2.88, 8.86, 4.15], [9.86, 11.37, 3.78], [1.55, 0.78, 10.01], [0.68, 1.8, 3.92]], "Si": [[1.77, 8.73, 7.31], [3.2, 1.13, 6.56], [8.24, 11.19, 3.62], [5.12, 4.99, 8.63], [1.92, 9.36, 2.95], [4.51, 7.82, 11.33], [7.9, 4.82, 10.06]], "Ta": [[1.38, 8.29, 9.96], [0.64, 6.41, 1.51], [4.21, 9.87, 5.1], [3.47, 1.08, 10.03], [1.87, 4.99, 4.84], [4.51, 10.68, 1.57], [3.78, 4.62, 0.02], [0.34, 11.16, 10.94], [9.55, 3.49, 1.2], [7.03, 11.45, 6.51], [4.42, 6.98, 6.3], [0.03, 2.15, 5.92], [10.87, 9.93, 5.28], [11.39, 0.66, 2.72], [5.12, 3.69, 5.48], [9.55, 10.04, 8.77], [7.66, 8.24, 10.5], [6.18, 2.5, 1.99], [9.58, 8.98, 2.08], [9.73, 2.36, 9.32], [7.04, 0.41, 10.8], [7.98, 2.9, 4.53]]}}, "density": {"method": "The volume that VASP's r²SCAN+rVV10 gave after the learned potential's quench.", "known_error": "It was 4% from the measured density (root mean square) in 45 oxide glasses and dense films.", "g_per_cm3": 5.82}, "thermal_conductivity": {"method": "Calculated by the harmonic theory of Allen and Feldman, in r²SCAN+rVV10 without spin, by our plane-wave PAW DFT code. That relaxed the cell's atoms again at its volume, to 0.003 eV/Å, and found its force constants by perturbation theory, at 500 eV and Γ. They were interpolated to 4×4×4 wavevectors, with the long-ranged forces of the Born charges. A mode's diffusivity sums its couplings to the others by the heat flux, and we gave that sum's delta function a Gaussian's standard deviation of 1.2 meV, which is four spacings of the lower half of the modes. The modes have Bose–Einstein statistics, and the structure is frozen at every temperature. Anharmonicity, the long free paths of sound waves, any electrons' heat and a film's interfaces are left out.", "known_error": "It usually reads low, and it failed its check on films. For about 55 bulk oxide glasses at room temperature, it gave a median 0.8 of the measured value, and 0.65 to 1.1 for eight in ten. About a quarter of those were measured as diffusivities, which we multiplied by our own heat capacities. For 19 oxide and nitride films the median was 0.8 too, but that range was 0.5 to 1.6, and it predicted the changes between one laboratory's films no better than assuming none. In–Zn and In–Ga–Zn oxides read 0.45 to 0.75, and no oxide of Hf or Zr could be checked. Other temperatures are nearly unchecked, and the cold values can be much lower still, as Si₃N₄'s was at 100 K.", "at_300_k_w_per_m_k": 0.583, "along_x_y_and_z_at_300_k_w_per_m_k": [0.546, 0.557, 0.646], "by_temperature_w_per_m_k": {"100 K": 0.32, "150 K": 0.42, "200 K": 0.489, "250 K": 0.542, "300 K": 0.583, "400 K": 0.64, "500 K": 0.676, "600 K": 0.699}}, "dielectric_response": {"method": "Perturbation theory in r²SCAN+rVV10 by our DFT code, on a shifted 2×2×2 mesh, with the ions' part from the harmonic modes at Γ. One soft mode can dominate that part in a cell.", "known_error": "These weren't themselves checked against measurements. In 356 oxide cells both constants were a median 2% above those of a method in VASP, whose static constant erred by about 25% against measured oxides. That one was 1.6 to 1.8 times too high for five of nine films with much La or Zr, and only 0.4 to 0.6 of the four highest measured constants, those of Nb₂O₅, SrTa₂O₆, LaLuO₃ and a bismuth borate.", "electronic_dielectric_constant": 3.49, "static_dielectric_constant": 11.9, "mean_born_charges_e": {"O": -2.28, "Si": 3.91, "Ta": 5.91}}, "run_times": ["r²SCAN+rVV10 relaxation, perturbation theory with a field and Allen–Feldman sums in our DFT code (98 atoms): 609 s on 16 vCPUs (AMD EPYC)."]}